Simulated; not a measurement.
{"formula": "CdTe", "space_group": "F-43m", "property": "core-level binding energy in X-ray photoemission", "of": {"line": "Cd 3d5/2"}, "method": {"name": "HSE06 without the valence electrons' spin–orbit coupling, with a core electron taken out of one atom in a supercell of 32 atoms, and the valence electrons relaxed (ΔSCF)", "program": "dft", "known_error": "In our tests without moments, this calculation in HSE06 put 15 measured lines of elements past Ti too low by 0.4 to 2.8 eV, so only differences between one element's crystals should be set against measurements."}, "notes": ["The hole leaves the supercell charged. The DFT code adds 0.27 eV for its periodic images, with the electrons' permittivity of 7.5 that it gives in r²SCAN.", "Counted from the valence band's top, an energy tells as much of that top as of the atom's charge, and a spectrum that is counted from the Fermi level would lie higher.", "If the valence band's top is mainly of the p states of Te, spin–orbit coupling would raise it, and the energy with it, by tenths of an eV.", "The energies are the calculation's own, with no measured line to set their scale. In the supercell, the DFT code's search for a lower state of the electrons was off. Satellites, vibrations and surfaces are left out.", "The remaining notes are on the crystal's structure and ground state.", "Without spin–orbit coupling, a narrow gap in r²SCAN+rVV10 of a compound of Sb, Te, Hg or Tl can be too wide as well as too narrow.", "With spin–orbit coupling a gap in r²SCAN+rVV10 is usually too narrow, so it needn't be nearer the real one than the gap without."], "structure": {"cell": {"a": 6.52}, "sites": [["Cd", "4a", 0, 0, 0], ["Te", "4c", 0.25, 0.25, 0.25]], "relaxed_in": "r²SCAN+rVV10", "starting_structure": "a measured one from the Crystallography Open Database"}, "values": {"binding_energy_from_the_valence_band_top_eV": 402.15, "counted_from": "the valence band's top"}, "ground_state": {"method": "r²SCAN+rVV10", "program": "dft", "energy_above_hull_meV_per_atom": 0, "magnetic_order": "none"}, "notes_on_the_results": {"notes": ["The same calculation in plain r²SCAN gives 404.66 eV. Part of that difference is the core's own, and alike in all of the element's crystals."]}, "run_times": {"this_property": ["HSE06 single point (2 atoms, 128 k-points): 5 s on 16 vCPUs (AMD EPYC).", "r²SCAN DFPT permittivity and Born charges with their ground state (2 atoms, 8×8×8 k-mesh, 12×12×12 k-mesh for the density and further k-points of its own for the field's response): 24 s on 4 vCPUs (AMD EPYC).", "pydefect, image-charge correction: 1 s on 4 vCPUs (AMD EPYC).", "HSE06 ΔSCF core-level binding energy from a ground state and a spin-polarised core-hole run (32 atoms, 2×2×2 k-mesh): 5.9 min on 32 vCPUs (AMD EPYC).", "r²SCAN+rVV10 single point (2 atoms, 128 k-points): 5 s on 4 vCPUs (AMD EPYC).", "r²SCAN single point (2 atoms, 128 k-points): 4 s on 4 vCPUs (AMD EPYC).", "r²SCAN ΔSCF core-level binding energy from a ground state and a spin-polarised core-hole run (32 atoms, 2×2×2 k-mesh): 22 s on 16 vCPUs (AMD EPYC).", "Together these used 3.3 vCPU-hours."]}}